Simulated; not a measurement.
{"material": "amorphous Si₉₂N₈ at 2.439 g/cm³", "nominal_atomic_percent": {"N": 8.0, "Si": 92.0}, "how_its_cells_were_made": "Learned potentials (NEPs) cooled 6 melts of about 100 atoms (starting temperature 2400 to 3200 K) at 5.6 to 310 K/ps, at the stated density. Of several coolings of each, the amorphous one of lowest energy was annealed by the learned potential PET-MAD. The amorphous ones were 5 from NEP89 and 1 from the NEP fitted to PBEsol. VASP, in r²SCAN+rVV10 without spin, then relaxed each glass's atoms at 0 K. Springs hindered gas molecules from forming while it was hot. The density is an input. So fast a quench leaves far more dangling bonds than a real film has, and the composition may really crystallise or unmix.", "cell": "Number 1 of 6. One cell's values scatter about the glass's.", "atoms_in_the_cell": {"N": 8, "Si": 92}, "structure": {"method": "A learned potential's quench, last relaxed in r²SCAN+rVV10 by our DFT code.", "cubic_cell_side_angstrom": 12.244, "positions_angstrom": {"N": [[0.69, 5.12, 12.17], [9.95, 0.66, 0.98], [11.41, 2.7, 12.1], [4.86, 7.97, 8.62], [4.96, 10.72, 9.57], [2.54, 8.87, 9.86], [3.37, 9.94, 7.33], [7.17, 3.91, 2.83]], "Si": [[10.69, 11.32, 0.93], [10.71, 5.94, 5.79], [4.85, 0.21, 9.16], [8.77, 8.26, 2.76], [5.95, 4.93, 2.03], [3.93, 9.42, 8.9], [11.52, 8.59, 11.17], [0.89, 9.51, 9.73], [4.45, 10.48, 6.01], [4.12, 10.95, 0.56], [6.96, 11.35, 3.98], [1.85, 3.4, 8.23], [5.91, 1.21, 7.21], [9.74, 7.18, 10.48], [0.72, 8.26, 0.81], [4.19, 6.81, 7.45], [2.65, 5.52, 2.77], [6.82, 5.33, 10.1], [6.02, 1.74, 10.6], [4.72, 6.59, 3.22], [4.33, 0.57, 5.64], [7.48, 5.18, 0.15], [8.41, 10.19, 7.69], [6.32, 7.51, 9.48], [6.42, 11.4, 0.66], [4.96, 8.69, 2.43], [8.86, 0.41, 4.22], [3.43, 4.26, 11.67], [5.09, 3.89, 10.22], [0.46, 5.2, 9.01], [6.19, 1.48, 0.74], [7.85, 3.13, 1.41], [8.36, 1.58, 10.2], [3.86, 3.87, 1.68], [4.4, 8.64, 0.2], [10.81, 11.37, 4.6], [3.93, 1.0, 0.23], [7.6, 4.65, 7.98], [8.45, 7.99, 8.59], [11.18, 0.35, 7.77], [2.5, 1.01, 9.17], [1.69, 10.11, 6.76], [6.56, 8.45, 11.56], [10.92, 5.15, 2.11], [6.57, 2.99, 4.2], [1.76, 8.84, 4.73], [7.93, 1.81, 5.86], [0.63, 1.84, 0.39], [7.01, 9.79, 2.28], [1.3, 3.29, 5.95], [5.63, 3.51, 7.33], [10.14, 10.52, 11.05], [2.51, 11.46, 2.31], [3.86, 4.6, 8.38], [8.33, 11.4, 9.73], [11.25, 3.63, 5.51], [2.7, 4.86, 4.99], [0.73, 5.99, 1.45], [10.48, 9.95, 2.8], [10.02, 2.24, 6.95], [0.92, 1.99, 2.7], [12.13, 9.0, 7.72], [8.46, 7.35, 0.34], [11.21, 3.15, 3.22], [5.43, 0.98, 3.62], [10.21, 1.5, 11.69], [9.52, 1.69, 2.32], [7.46, 7.79, 5.11], [0.19, 6.72, 7.2], [10.54, 4.99, 9.98], [0.72, 0.02, 3.9], [6.38, 10.6, 10.68], [1.77, 5.71, 10.92], [11.28, 0.1, 10.11], [11.34, 4.43, 12.09], [10.57, 10.54, 6.82], [1.2, 11.67, 10.51], [3.6, 9.89, 3.83], [2.25, 6.92, 6.1], [8.6, 6.5, 6.79], [1.21, 0.1, 7.33], [5.04, 4.32, 5.27], [2.04, 1.15, 5.49], [2.43, 2.23, 11.23], [3.38, 1.65, 2.46], [0.07, 8.55, 3.1], [6.77, 9.96, 5.95], [2.49, 7.94, 11.37], [5.49, 6.59, 5.43], [0.79, 11.71, 0.56], [9.28, 3.33, 8.84], [10.63, 6.91, 3.59]]}}, "density": {"method": "It's an input.", "g_per_cm3": 2.44}, "pressure": {"method": "The static pressure at that density, in r²SCAN+rVV10 by our DFT code.", "known_error": "It was within 1.5 GPa of VASP's in 19 films. It depends on the quench, and isn't a prediction of a deposited film's stress.", "gpa": 0.4}, "thermal_conductivity": {"method": "Calculated by the harmonic theory of Allen and Feldman, in r²SCAN+rVV10 without spin, by our plane-wave PAW DFT code. That relaxed the cell's atoms again at its volume, to 0.003 eV/Å, and found its force constants by perturbation theory, at 500 eV and the k-point (¼, ¼, ¼). They were interpolated to 4×4×4 wavevectors. The long-ranged forces of the Born charges are left out in this cell, where the filled and empty levels at that k-point, which may be a defect's, lie within 0.5 eV, and the levels there are smeared by 0.05 eV. A mode's diffusivity sums its couplings to the others by the heat flux, and we gave that sum's delta function a Gaussian's standard deviation of 1.1 meV, which is four spacings of the lower half of the modes. The modes have Bose–Einstein statistics, and the structure is frozen at every temperature. Anharmonicity, the long free paths of sound waves, any electrons' heat and a film's interfaces are left out.", "known_error": "It failed its check, and can read far too low. For 17 films of silicon nitride, silicon and carbon at room temperature, it gave a median 0.7 of the measured value, and 0.4 to 1.0 for eight in ten. It told them apart no better than one constant does. Hydrogenated silicon came out at a third of the measured value, and a bulk diamond-like carbon at under a tenth. Three carbon films read 0.8 to 1.5 at room temperature, and 0.4 to 0.9 at 100 K.", "cautions": ["Some of these results are doubtful; see the notes after them."], "at_300_k_w_per_m_k": 0.759, "along_x_y_and_z_at_300_k_w_per_m_k": [0.793, 0.725, 0.759], "by_temperature_w_per_m_k": {"100 K": 0.447, "150 K": 0.594, "200 K": 0.678, "250 K": 0.728, "300 K": 0.759, "400 K": 0.793, "500 K": 0.811, "600 K": 0.82}, "notes_on_the_results": {"cautions": ["In this cell, halving or doubling the Gaussian changes the value at 100 K by 14%."]}}, "run_times": ["r²SCAN+rVV10 relaxation, perturbation theory and Allen–Feldman sums in our DFT code (100 atoms): 606 s on 16 vCPUs (AMD EPYC)."]}